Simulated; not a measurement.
{"formula": "Ni2Ge(BO3)2", "space_group": "R-3", "property": "lattice thermal conductivity", "of": {"temperature_K": 300}, "method": {"name": "harmonic phonons by finite displacements in r²SCAN+U+rVV10", "program": "Our DFT code for the forces and phonopy 4.13 for the interpolation, with our own scripts for the force constants and sums", "known_error": "In our tests of r²SCAN, 11 of 136 crystals with a measured structure had an imaginary mode, and in 7 crystals whose lowest mode was at 20i to 73i cm⁻¹, VASP's lay within 9 cm⁻¹ of it."}, "notes": ["Wavevectors q are in the reciprocal axes of the conventional cell.", "The remaining notes are on the crystal's structure and ground state.", "In our tests on oxides of divalent Mn or Ni, the gap in r²SCAN with a U was mostly too narrow, by up to 1.8 eV.", "r²SCAN+U+rVV10 can choose the wrong magnetic order, or give one to a crystal that really has none."], "caution": "The crystal's structure or ground state is in some doubt; see the notes after the results.", "values": {"conductivity_W_per_m_K": null}, "structure": {"cell": {"a": 4.733, "c": 17.19}, "sites": [["Ni", "6c", 0, 0, 0.1744], ["Ge", "3a", 0, 0, 0], ["B", "6c", 0, 0, 0.4272], ["O", "18f", 0.0104, 0.2978, 0.5714]], "relaxed_in": "r²SCAN+U+rVV10 (U = 2.4 eV on Ni)", "starting_structure": "a calculated one from the Alexandria database"}, "ground_state": {"method": "r²SCAN+U+rVV10", "program": "our DFT code", "energy_above_hull_meV_per_atom": 237, "magnetic_order": "antiferromagnetic"}, "notes_on_the_results": {"notes": ["No conductivity was calculated, since the Boltzmann equation needs every phonon to be real.", "There are imaginary modes at 3 of the 4 wavevectors that were calculated. The lowest calculated mode is 112i cm⁻¹ at q = (1/2, 0, 1/2). It has 77% of its kinetic energy on Ge and 14% on O, and moves the atoms mostly along c. Ge moves furthest. So the crystal would distort at 0 K, unless zero-point motion prevents it. Heat can make such a structure stable, which harmonic phonons can't show.", "The remaining notes are on the crystal's structure and ground state.", "The crystal's relaxation began in space group P-3 with 11 atoms in the primitive cell, and didn't keep that symmetry.", "The lowest calculated mixture of competing phases rests on the fitted energy of Ni, with which that metal's compounds are usually off by 0.1 eV for each of its atoms, and seldom by over 0.3. Alloys and other metal-rich compounds of Ni are left out in r²SCAN+U+rVV10, and one of them might lower the mixture."]}, "run_times": {"this_property": ["Our DFT code, r²SCAN+U+rVV10 single point (11 atoms, 200 k-points, spin-polarised): 35 s on 4 vCPUs (AMD EPYC).", "Our DFT code, r²SCAN+U+rVV10 single point, 54 runs (spin-polarised): from 18 s (11 atoms, 200 k-points) to 48 s (22 atoms, 100 k-points) on 16 vCPUs, summing to 28 min.", "Our DFT code, PBEsol+U single point, 2 runs (spin-polarised): 24 s (11 atoms, 320 k-points) and 38 s (22 atoms, 48 k-points) on 4 vCPUs (AMD EPYC).", "Our DFT code, PBEsol+U relaxation, 2 runs (22 atoms, spin-polarised): 32 s (48 k-points, 7 steps) and 44 s (160 k-points, 2 steps) on 16 vCPUs (AMD EPYC).", "Our DFT code, PBEsol+U single point with band energies (11 atoms, 320 k-points, bands at 140 k-points, spin-polarised): 15 s on 16 vCPUs (AMD EPYC).", "Our DFT code, PBEsol+U single point with band energies, 2 runs (11 atoms, 320 k-points, spin-polarised): 26 s (bands at 19 k-points) and 28 s (bands at 57 k-points) on 4 vCPUs (AMD EPYC).", "Our DFT code, PBEsol+U DFPT permittivity and Born charges with their ground state (11 atoms, 196 k-points, further k-points of its own for the field's response, spin-polarised): 26 s on 16 vCPUs (AMD EPYC).", "phonopy, phonon spectrum and thermal properties from given force constants (11 atoms): 5 s on 4 vCPUs (AMD EPYC).", "phonopy, phonon density of states from given force constants (11 atoms): 3 s on 4 vCPUs (AMD EPYC).", "Together these used 8.2 vCPU-hours."]}}